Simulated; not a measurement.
{"formula": "Ge2SiSe6", "space_group": "C2/c", "property": "relaxed structure and formation energy", "method": {"name": "r²SCAN+rVV10", "program": "dft", "known_error": "On compounds with a large volume per atom in our tests, it missed measured formation enthalpies by 0.06 eV per atom and volumes by 1.7% on average. Its competing phases and elements may have used any of our builds. Put on one zero, their energies agreed within 0.13 meV per atom in nine of ten, but about one magnetic run in fifty ended in another state."}, "notes": ["A learned potential took the relaxation's first steps, and DFT finished it. No distortion of lower symmetry was looked for, except any that an order of spins or orbitals brings, so the crystal may be unstable against one.", "The hull is built from a list of measured and predicted phases of these elements, in the same method. Most of those were relaxed by a learned potential and then loosely by DFT, which in a few left the potential's cell as it was.", "A label such as Se1 counts that element's sites, in the structure's order.", "Our list of phases has no other structure of this formula, so none was compared.", "The gap in r²SCAN+rVV10 is typically 20 to 30% too narrow, by our tests."], "structure": {"cell": {"a": 13.059, "b": 13.3, "c": 6.125, "beta": 115.54}, "sites": [["Ge", "8f", 0.2129, 0.0855, 0.3694], ["Si", "4e", 0, 0.301, 0.25], ["Se", "8f", 0.0974, 0.4013, 0.5819], ["Se", "8f", 0.1134, 0.2216, 0.1092], ["Se", "8f", 0.1529, 0.0737, 0.6799]], "relaxed_in": "r²SCAN+rVV10", "before_relaxation": {"source": "a calculated one from the Alexandria database", "space_group": "C2/c", "cell": {"a": 13.266, "b": 13.833, "c": 6.332, "beta": 115.16}, "sites": [["Ge", "8f", 0.2308, 0.084, 0.3894], ["Si", "4e", 0, 0.2835, 0.25], ["Se", "8f", 0.085, 0.3804, 0.5767], ["Se", "8f", 0.1131, 0.2042, 0.1163], ["Se", "8f", 0.1839, 0.0745, 0.7149]]}}, "values": {"formation_energy_eV_per_atom": -0.317, "energy_above_hull_meV_per_atom": 51, "cohesive_energy_eV_per_atom": 3.56, "band_gap_eV": 1.39, "gap_is_direct": true, "least_direct_gap_eV": 1.39, "density_g_per_cm3": 4.48, "volume_Å3_per_atom": 26.66, "magnetic_order": "none", "dimensions_of_bonding": 3, "is_polar": false, "nearest_neighbours_Å": {"Si–Se": 2.27, "Ge–Se": 2.35}, "neighbours": {"Ge": "4 Se at 2.35 to 2.39 Å [GeSe₄ tetrahedron, angles 100 to 127°]", "Si": "4 Se (2 at 2.27 and 2 at 2.30 Å) [SiSe₄ tetrahedron, angles 98 to 125°]", "Se1": "1 Si at 2.30 Å and 1 Ge at 2.37 Å (Si–Se–Ge 108°)", "Se2": "1 Si at 2.27 Å and 1 Ge at 2.39 Å (Si–Se–Ge 111°)", "Se3": "2 Ge at 2.35 and 2.38 Å (107° apart)"}, "shortest_distances_of_other_pairs_Å": {"Ge–Si": 3.77, "Ge–Ge": 3.82}, "lowest_mixture_of_other_formulas": [{"formula": "GeSe2", "space_group": "I-42d", "share_of_atoms": 0.667, "formation_energy_eV_per_atom": -0.301, "structure_is_from": "the Materials Project"}, {"formula": "SiSe2", "space_group": "P2_1/c", "share_of_atoms": 0.333, "formation_energy_eV_per_atom": -0.504, "structure_is_by_analogy": true}], "energy_above_that_mixture_meV_per_atom": 51}, "notes_on_the_results": {"notes": ["Through its 4 Se, Ge shares corners with 2 Ge (Ge–Se–Ge 107°) and 2 Si. Through its 4 Se, Si shares corners with 4 Ge.", "The formation energy is relative to diamond Ge, diamond Si and trigonal Se.", "The SiSe₂ in the mixture lies 15 meV per atom below a measured form, which is in space group Ibam (COD 2107125).", "No moments survive from a start with parallel spins.", "The band gap is direct, at the zone-boundary point k = (0, 1, 0). Here k is in the reciprocal axes of the conventional cell."]}, "run_times": {"relaxation_and_ground_state": ["The learned potential PET-MAD, first guess at the structure, which DFT may not use (18 atoms): 14 s on 4 vCPUs (AMD EPYC).", "r²SCAN+rVV10 single point, 2 runs (18 atoms): 10 s (24 k-points, spin-polarised) and 13 s (90 k-points) on 16 vCPUs (AMD EPYC).", "r²SCAN+rVV10 relaxation (18 atoms, 24 k-points, 9 steps): 25 s on 16 vCPUs (AMD EPYC).", "r²SCAN+rVV10 single point with band energies, 3 runs (18 atoms, 24 k-points): from 8 s (bands at 10 k-points) to 21 s (bands at 69 k-points) on 16 vCPUs (AMD EPYC), summing to 44 s.", "Together these used 25 vCPU-minutes."]}}